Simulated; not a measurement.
{"formula": "CuSn2Sb3", "space_group": "Cc", "property": "Mössbauer parameters", "of": {"nucleus": "121Sb"}, "method": {"name": "r²SCAN+rVV10", "program": "dft", "known_error": "In our tests its isomer shifts missed 16 measured ones by 0.5 mm/s on average, and its quadrupole couplings missed 83 measured ones of various elements, three of them Sb's, by 10% in the median."}, "notes": ["The parameters are for atoms at rest. Velocities are for the γ ray of 37.13 keV. The coupling is eQVzz, for the ground level's tabulated quadrupole moment Q of −543 mb (Stone, IAEA, INDC(NDS)-0833, 2021). A site's number counts its element's sites in the structure's order.", "The isomer shift is against InSb, from the density at the nucleus by a straight line that is fitted to the measured shifts of 16 sites. In our tests that line put InSb itself at +0.47 mm/s, and not at zero. How well it ranks similar crystals hasn't been tested.", "Spin–orbit coupling is left out, which can move the gradients at and beside Sn and Sb. In our tests it moved some heavy elements' by next to nothing, and Bi's in Bi₂Se₃ by over half."], "values": {"sites": {"Sb1": {"isomer_shift_mm_per_s": -0.7, "quadrupole_coupling_mm_per_s": 8.19, "Vzz_1e21_V_per_m2": -18.7, "asymmetry": 0.07, "Vzz_axis": "towards a neighbouring Cu"}, "Sb2": {"isomer_shift_mm_per_s": -0.54, "quadrupole_coupling_mm_per_s": 9.1, "Vzz_1e21_V_per_m2": -20.7, "asymmetry": 0.11, "Vzz_axis": "towards a neighbouring Cu"}, "Sb3": {"isomer_shift_mm_per_s": -0.36, "quadrupole_coupling_mm_per_s": 16.03, "Vzz_1e21_V_per_m2": -36.6, "asymmetry": 0.41, "Vzz_axis": "at 29° to its shortest bond (to Cu)"}}, "mean_isomer_shift_mm_per_s": -0.53}, "structure": {"cell": {"a": 7.728, "b": 13.352, "c": 7.716, "beta": 109.68}, "sites": [["Cu", "4a", 0, 0.0805, 0], ["Sn", "4a", 0.0046, 0.2453, 0.5131], ["Sn", "4a", 0.023, 0.4178, 0.0136], ["Sb", "4a", 0.3488, 0.0826, 0.1227], ["Sb", "4a", 0.3939, 0.2642, 0.6215], ["Sb", "4a", 0.4093, 0.4332, 0.1558]], "relaxed_in": "r²SCAN+rVV10", "starting_structure": "a calculated one from the Alexandria database"}, "ground_state": {"method": "r²SCAN+rVV10", "program": "dft", "energy_above_hull_meV_per_atom": 39, "magnetic_order": "none"}, "notes_on_the_results": {"notes": ["By Löwdin's projections, Sb1's valence shell holds 1.66 s and 3.44 p electrons, of which the p orbital along the axis of Vzz holds 1.32 electrons, and the two across it 1.06 each on average; Sb2's valence shell holds 1.65 s and 3.46 p electrons, of which the p orbital along the axis of Vzz holds 1.34 electrons, and the two across it 1.06 each on average; Sb3's valence shell holds 1.68 s and 3.61 p electrons, of which the p orbital along the axis of Vzz holds 1.51 electrons, and the two across it 1.05 each on average. These counts move charge from anions to cations, so they compare only between sites with like neighbours, and to about 0.03 electron. In our tests such counts followed large changes of a gradient, but not always those of about 10%. In a few test crystals an s electron was worth about −19 mm/s of shift, and a p electron +1."]}, "run_times": {"this_property": ["r²SCAN+rVV10 single point with electric field gradients, 2 runs (12 atoms): 26 s (252 k-points) and 58 s (525 k-points) on 16 vCPUs (AMD EPYC).", "r²SCAN+rVV10 single point (12 atoms, 252 k-points): 56 s on 16 vCPUs (AMD EPYC).", "Together these used 37 vCPU-minutes."]}}